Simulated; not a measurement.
{"what": "Modifying a surface, as before an etch: added O, on bare Pd(100)", "coverage": "8 O atoms in the cell, which is 6.6 per nm², or 1/2 for each (1×1) cell of the unreconstructed face", "series": "The coverage changes, through 1, 4, 8, 12, 16, 24 and 32 in the cell.", "method": "Plane-wave PAW DFT in our DFT code, with a smooth cutoff centred on 570 eV, a Γ-centred 3×3 mesh, a dipole correction, and Gaussian smearing of 0.2 eV, extrapolated to zero. Slabs and gases were relaxed in r²SCAN+rVV10. RPBE and rev-vdW-DF2 are single points on the r²SCAN+rVV10 structures and lattice, and of those only rev-vdW-DF2 has dispersion. The cell keeps the untreated lattice, so a modified layer can be strained. Energies have no zero-point, thermal or spin–orbit terms, and none is a barrier. Each slab's energy had a search for lower electronic states, spin-polarised ones included. Each gas is the lowest of a few shapes, in each functional's own lowest spin, which needn't be the measured ground state.", "starting_surface": "Pd₈₀, over 121.1 Å². The slab was cut from the bulk crystal, with 5 atomic layers. The lowest 2 are held at the bulk's places.", "search": "Basin hopping with short anneals, on the learned potentials PET-MAD-XS and PET-MAD-S (1.6), which have no spin, tried 15,681 structures, with the added atoms on the surface, in its bonds and beneath it. The lowest structures on like materials and at a lower coverage (repeated at other sites) were also tried here, first on a learned potential. The surface's own atoms could move, but none was added or lost. A structure didn't count if a molecule had come off, if two like added atoms had bonded, if one lay among the held atoms, or if it stood over 6 Å above the starting top. DFT calculated 16 of them and relaxed 4, with PET-MAD-S choosing the optimiser's steps. The lowest in this cell needn't be the real surface's form, nor one that it can reach.", "known_errors": "This kind's check against measurements passed for structures, and missed for energies and levels. In r²SCAN+rVV10, 25 bond lengths of adatoms on metals, Si and Ge were off by a mean 1.3% (0.03 Å), and the commonest site was right in all 30 layers, though for I on Ni(100) the lowest structure was a rebuilt one, and not the measured overlayer. It overbound H, O, Cl and I on metals by a mean 12% of the bond to the free atom (0.41 eV in 14 cases, against a mark of 8%), and by 28% in the four with a halogen. On those 14, rev-vdW-DF2 erred by 12% and RPBE by 5%. They take the lowest calculated coverage, which can be below the measured one. In r²SCAN+rVV10, eight changes of a work function, ionisation energy or electron affinity were off by a mean 38% (0.51 eV, against a mark of 25%), and 11 of 12 measured signs were right. The largest error was 87% (2.6 eV), for O on diamond, where the search found a rebuilt layer that the real surface needn't have. Against nine measured enthalpies of reactions among main-group gases, the bare electronic energies were off by a mean 2% (0.16 eV) in r²SCAN+rVV10, 8% in RPBE, 5% in rev-vdW-DF2 and 2% in HSE06. Against four of tungsten's fluorides, which also lack spin–orbit coupling, r²SCAN+rVV10 overbound by a mean 7% (0.9 eV). Removal energies haven't been checked against measurements, and aren't etch rates. They can jump by several eV between coverages, with how well the hole heals. Of about 1,600 whose remaining atoms another calculation also reached, a fifth were over 10% lower with the rest in its lowest known form. RPBE's removal energies can be far below the others'. In one test each on Si, TiN and HfO₂, relaxing the slabs in RPBE at its own volume raised them by 1, 5 and 19% (up to 0.65 eV), which closed under a fifth of that difference. A second search, twice as hard and from another seed, ended over 0.05 eV a cell above or below the first in 3 of 78 plain overlayers, and in 33 of 76 rebuilt layers. Those 33 differed by a median 3% of the mean reaction energy (0.04 eV), and four by over 10%. On the same structures and one k-point, VASP differed from our DFT code by a mean 0.7% in both 173 reaction energies (0.01 eV) and 100 removal energies (0.03 eV). Lower structures can still have been missed. A rebuilt layer's shift of levels depends on the structure that its search ended in, which all the methods share. In 76 such layers a second search moved it by a mean 22% (0.24 eV) in r²SCAN+rVV10, and by up to 2 eV, with a change of sign. It moved 78 plain overlayers' shifts by a mean 4%, and seven of those by 0.05 to 0.5 eV.", "doubts": ["Some of these results are doubtful; see the notes after them."], "lowest_structure_in_r²SCAN+rVV10": "Back bonds broken in the cell: 16. Added atoms that lie beneath a neighbour: 4. Atoms other than H, N, O, S and halogens that lie over 1.2 Å from the starting places that they best match: 8 Pd (up to 1.5 Å). With so many moved, another matching of the atoms could give far fewer broken and new bonds. New bonds among the surface's own atoms: 4 Pd–Pd.", "reaction_energies_eV (negative is downhill)": [{"reaction": "1/2 O₂(g) → O(surface)", "mean_from_the_starting_surface": {"r²SCAN+rVV10": -1.34, "RPBE": -0.74, "rev-vdW-DF2": -1.22}, "methods_on_its_sign": "they agree", "mean_from_4_to_8_in_the_cell": {"r²SCAN+rVV10": -1.18, "RPBE": -0.55, "rev-vdW-DF2": -1.01}}, {"reaction": "O(g) → O(surface)", "mean_from_the_starting_surface": {"r²SCAN+rVV10": -4.17, "RPBE": -3.63, "rev-vdW-DF2": -4.3}, "methods_on_its_sign": "they agree"}, {"reaction": "H₂O(g) → O(surface) + H₂(g)", "mean_from_the_starting_surface": {"r²SCAN+rVV10": 1.15, "RPBE": 1.62, "rev-vdW-DF2": 1.2}, "methods_on_its_sign": "they agree"}], "taking_off_an_atom": {"about": "The energy to take one atom of the surface into the gas, alone or with ligands from within 5 Å. PET-MAD-S ranked up to 12 unlike atoms that have enough within that reach, mostly with only their own and the nearest others, and DFT relaxed what the easiest of those left behind. That had no further search, so each value is an upper bound on its reaction's energy in this cell. A lone atom was taken from a modified site. Bonds and moves are net changes, since a like atom can drop into the hole. Only these products were tried.", "from_this_surface": [{"leaves_as": "Pd(g)", "its_unpaired_electrons_in_r²SCAN+rVV10": 0, "energy_eV": {"r²SCAN+rVV10": 4.83, "RPBE": 3.31, "rev-vdW-DF2": 4.21}, "methods_on_the_sign": "they agree", "bonds_cut": {"Pd–Pd": 5, "Pd–O": 2}, "net_bonds_gained_by_the_rest": {"Pd–Pd": 1, "Pd–O": -1}, "atoms_tried": 2, "largest_move_of_the_rest_Å": 1.51, "doubts": ["Some of these results are doubtful; see the notes after them."], "notes_on_the_results": {"doubts": ["It's magnetic in r²SCAN+rVV10 (20.8 μB over all atoms) but hardly or not at all in RPBE, so that may be r²SCAN's known excess of magnetism.", "In r²SCAN+rVV10 the program warned of: unconfirmed state.", "In RPBE the program warned of: unconfirmed state.", "In rev-vdW-DF2 the program warned of: unconfirmed state."]}}, {"leaves_as": "PdO(g)", "its_unpaired_electrons_in_r²SCAN+rVV10": 2, "energy_eV": {"r²SCAN+rVV10": 5.47, "RPBE": 3.81, "rev-vdW-DF2": 4.92}, "methods_on_the_sign": "they agree", "bonds_cut": {"Pd–O": 5, "Pd–Pd": 6}, "net_bonds_gained_by_the_rest": {"Pd–Pd": 12}, "its_ligands": "It had none of its 1 ligand, and took 1 from other atoms.", "atoms_tried": 3, "largest_move_of_the_rest_Å": 1.51, "doubts": ["Some of these results are doubtful; see the notes after them."], "notes_on_the_results": {"doubts": ["It's magnetic in r²SCAN+rVV10 (22.2 μB over all atoms) but hardly or not at all in RPBE, so that may be r²SCAN's known excess of magnetism.", "In r²SCAN+rVV10 the program warned of: unconfirmed state.", "In RPBE the program warned of: unconfirmed state.", "In rev-vdW-DF2 the program warned of: unconfirmed state."]}}], "from_the_starting_surface": [{"leaves_as": "Pd(g)", "its_unpaired_electrons_in_r²SCAN+rVV10": 0, "energy_eV": {"r²SCAN+rVV10": 5.07, "RPBE": 3.61, "rev-vdW-DF2": 4.66}, "methods_on_the_sign": "they agree", "bonds_cut": {"Pd–Pd": 8}, "atoms_tried": 1, "largest_move_of_the_rest_Å": 0.07, "doubts": ["Some of these results are doubtful; see the notes after them."], "notes_on_the_results": {"doubts": ["It's magnetic in r²SCAN+rVV10 (28.3 μB over all atoms) but hardly or not at all in RPBE, so that may be r²SCAN's known excess of magnetism.", "In r²SCAN+rVV10 the program warned of: unconfirmed state.", "In RPBE the program warned of: unconfirmed state.", "In rev-vdW-DF2 the program warned of: unconfirmed state."]}}]}, "the_modified_layer": {"about": "All in r²SCAN+rVV10, as means over each group. For the surface's own atoms, two numbers are the values before and after the modification. Bonds are judged by distance. A back bond joins two of the starting surface's atoms, other than H and terminal groups, and counts as broken once it's 25% longer or another atom has gone into it. ICOHP (more negative for a stronger covalent bond, and not a bond energy) and the bond order ICOBI come from our DFT code's own, still provisional projection, and compare only between bonds of the same elements. Bader's charges are left out where their basins are in doubt. Löwdin's depend on the projection, and show only trends.", "added_atoms": [{"atoms": "4 O, bonded to 5 Pd, with at least one of those over 0.6 Å above it", "height_over_those_Å": 0.08, "Bader_charge_e": -0.91, "Löwdin_charge_e": -0.73, "O–Pd": {"length_Å": 2.048, "range_Å": [1.97, 2.14], "ICOHP_eV": -2.32, "ICOBI": 0.28}}, {"atoms": "4 O, bonded to 3 Pd", "height_over_those_Å": 0.99, "Bader_charge_e": -0.81, "Löwdin_charge_e": -0.67, "O–Pd": {"length_Å": 1.942, "ICOHP_eV": -3.55, "ICOBI": 0.47}}], "lowest_and_highest_added_atom_over_the_starting_top_Å": [-0.4, 1.5], "mean_distance_to_the_nearest_like_added_atom_Å": {"O": 3.9}, "the_surface's_atoms": [{"atoms": "8 Pd, bonded to 1 O of the added atoms", "rise_Å": -0.04, "Bader_charge_e": [0.03, 0.17], "change_of_Löwdin_charge_e": 0.12, "size_of_the_Hirshfeld_moment_μB": [0.39, 0.29], "back_bonds_an_atom": {"before": 12.0, "kept": 11.0, "broken": 1.0}, "kept_back_bonds": {"to": "Pd", "length_Å": [2.747, 2.8], "ICOHP_eV": [-0.86, -0.77], "ICOBI": [0.145, 0.135]}}, {"atoms": "12 Pd, bonded to 2 O of the added atoms", "rise_Å": 0.51, "Bader_charge_e": [-0.03, 0.46], "change_of_Löwdin_charge_e": 0.4, "size_of_the_Hirshfeld_moment_μB": [0.28, 0.03], "back_bonds_an_atom": {"before": 8.0, "kept": 6.7, "broken": 1.3, "new": {"Pd": 0.7}}, "kept_back_bonds": {"to": "Pd", "length_Å": [2.746, 2.934], "ICOHP_eV": [-0.96, -0.51], "ICOBI": [0.179, 0.116]}}], "broken_back_bonds_in_the_cell": 16, "the_cell's_net_and_summed_absolute_moments_μB": {"before": [28.15, 28.3], "after": [23.06, 23.0]}}, "levels_eV": {"work_function_before_and_after": {"r²SCAN+rVV10": [5.14, 5.7], "RPBE": [4.9, 5.36], "rev-vdW-DF2": [5.39, 5.82]}, "its_change": {"r²SCAN+rVV10": 0.56, "RPBE": 0.46, "rev-vdW-DF2": 0.44}}, "other_structures": {"others_that_r²SCAN+rVV10_relaxed_to_within_0.01_to_0.2_eV_a_cell": 2, "some_with_other_sites_or_bonds (which needn't be the next lowest)": [{"r²SCAN+rVV10_energy_above_this_one_eV_a_cell": 0.9, "added_atoms": "4 O bonded to 4 Pd; 4 O bonded to 5 Pd. Broken bonds of the surface's own: 0."}]}, "structure": {"about": "Relaxed in r²SCAN+rVV10, in Cartesian Å, and without its 32 deepest atoms.", "cell": [[11.004, 0.0, 0.0], [0.0, 11.004, 0.0], [0.0, 0.0, 27.0]], "added": ["O 4.12 5.08 11.25", "O 6.88 10.58 11.25", "O 9.62 5.08 11.25", "O 1.38 10.58 11.25", "O 4.13 8.49 9.36", "O 6.87 2.99 9.36", "O 9.63 8.49 9.36", "O 1.37 2.99 9.36"], "others": ["Pd 2.76 4.09 10.28", "Pd 5.48 4.08 10.28", "Pd 8.27 4.09 10.28", "Pd 8.24 9.59 10.28", "Pd 2.74 9.59 10.28", "Pd 5.53 9.58 10.28", "Pd 10.98 4.09 10.28", "Pd 0.03 9.59 10.28", "Pd 4.13 6.73 10.24", "Pd 6.88 1.23 10.24", "Pd 9.63 6.73 10.24", "Pd 1.38 1.23 10.24", "Pd 6.88 6.80 9.83", "Pd 1.38 6.80 9.83", "Pd 9.63 1.30 9.83", "Pd 4.13 1.30 9.83", "Pd 5.52 10.99 7.88", "Pd 5.48 5.49 7.88", "Pd 2.73 11.00 7.88", "Pd 0.02 11.00 7.88", "Pd 8.28 5.49 7.88", "Pd 10.98 5.49 7.88", "Pd 2.77 5.49 7.88", "Pd 8.23 11.00 7.88", "Pd 2.69 8.23 7.80", "Pd 8.20 8.23 7.80", "Pd 8.31 2.72 7.80", "Pd 2.81 2.72 7.80", "Pd 0.06 8.23 7.79", "Pd 5.56 8.22 7.79", "Pd 10.95 2.72 7.79", "Pd 5.44 2.72 7.79", "Pd 4.13 9.63 5.89", "Pd 9.63 9.63 5.89", "Pd 6.88 4.13 5.89", "Pd 1.38 4.13 5.89", "Pd 4.13 1.36 5.88", "Pd 6.88 6.86 5.88", "Pd 9.63 1.36 5.88", "Pd 1.38 6.86 5.88", "Pd 6.88 9.64 5.88", "Pd 1.38 9.64 5.88", "Pd 9.63 4.14 5.88", "Pd 4.13 4.14 5.88", "Pd 6.88 1.36 5.87", "Pd 1.38 1.36 5.87", "Pd 4.13 6.86 5.87", "Pd 9.63 6.86 5.87"]}, "notes_on_the_results": {"doubts": ["It's magnetic in r²SCAN+rVV10 (23.0 μB over all atoms) but hardly or not at all in RPBE, so that may be r²SCAN's known excess of magnetism.", "In r²SCAN+rVV10 the program warned of: unconfirmed state.", "In RPBE the program warned of: unconfirmed state.", "In rev-vdW-DF2 the program warned of: unconfirmed state.", "Of the starting surface: It's magnetic in r²SCAN+rVV10 (28.3 μB over all atoms) but hardly or not at all in RPBE, so that may be r²SCAN's known excess of magnetism.", "Of the starting surface: In r²SCAN+rVV10 the program warned of: unconfirmed state.", "Of the starting surface: In RPBE the program warned of: unconfirmed state.", "Of the starting surface: In rev-vdW-DF2 the program warned of: unconfirmed state."]}, "run_times": ["r²SCAN+rVV10 relaxation of the starting surface in our DFT code, with other functionals' single points (80 atoms): 10,379 s on 16 vCPUs (Intel Xeon).", "r²SCAN+rVV10 relaxations of a gas in our DFT code, with other functionals' single points, 6 runs (1 to 3 atoms): 29 to 807 s each on 8 vCPUs (AMD EPYC).", "relaxations with the treatment undone, on the learned potential PET-MAD-S (1.6): 25 s on 32 vCPUs (Intel Xeon 6975P-C).", "r²SCAN+rVV10 relaxations of the surfaces that products leave behind, in our DFT code, with other functionals' single points, 2 runs (79 to 87 atoms): 2,116 to 4,706 s each on 32 vCPUs (AMD EPYC).", "basin hopping on the learned potentials PET-MAD-XS and PET-MAD-S (1.6), 2 runs (88 atoms): 1,224 to 1,352 s each on 16 vCPUs (AMD EPYC, Intel Xeon).", "r²SCAN+rVV10 relaxations of a coverage's candidates in our DFT code, with other functionals' single points (88 atoms): 9,219 s on 32 vCPUs (AMD EPYC 9755).", "relaxations with a learned potential, and not DFT (88 atoms): 1 s on one shared H100."]}